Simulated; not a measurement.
{"material": "YRh₅ on CdTe(110)", "family": "metallic compounds on III–V and II–VI semiconductors", "design": {"semiconductor": "CdTe", "face": "(110)", "contact": "YRh5"}, "name": "YRh₅ on CdTe(110)", "semiconductor": "CdTe", "semiconductor_face": "(110)", "contact": "YRh5", "contact_structure": "relaxed from COD 1523668", "contact_space_group": "P6/mmm", "spin": "none, so any magnetic order is left out", "terminating_element": null, "segregated_element": null, "method": "Periodic cells of alternating semiconductor and contact, each with two interfaces and its own orientation of the contact, which takes the strain. The learned potential PET-MAD chose each cell's endings and arrangement. Our DFT code then relaxed all but the semiconductor's middle in r²SCAN (PAW, 480 eV). A barrier joins r²SCAN's Fermi level to the bulk's HSE06 band edges through the electrostatic potential in that middle, with spin–orbit coupling in the valence edge. It and the interface energy are means of the cell's two interfaces. The interface energy is against the bulk semiconductor and the strained contact, whose strain energy is the learned potential's, at the chemical potentials given, which are in the middle of any range that is left free, and against the pure element for any added atoms. That with no reservoir has each cell at the potentials that favour it least, of those that the two crystals allow. A relaxation has settled once its forces are under 0.12 eV/Å and the next step promises under 0.03 eV, or once they are under 0.35 eV/Å and two steps have gained under 0.03 eV.", "check_against_measurements": {"summary": "This method failed its comparison with measurements on such contacts. Against 47 published barriers of cleanly laid contacts on III–V crystals, nearly all pure metals and two on an antimony-covered face, it was 0.30 eV off (root mean square), and 0.19 eV too low on average. The difference between two contacts on one crystal was 0.22 eV off, which is worse than the 0.17 eV of predicting none, though the difference between two semiconductors under one metal did beat that. These compounds, the ordered alloys and interface energies are unchecked. So these values are this method's, and aren't known to be a real contact's.", "properties": {}}, "notes": ["every interface is clean and at 0 K; the search lets the outer 3 to 4 Å of each crystal mix, which for a reactive metal can take up most or all of the contact, as that may be only 11 Å thick", "the search is short and can miss the lowest arrangement, and the barriers have no image lowering or band bending", "the k-mesh is shifted to leave out the zone's centre, so states at a band's very edge aren't sampled; a negative barrier means that the Fermi level lies in the band, and its size is rough", "VASP supplied the band edges' small steps from the k-mesh to the true extrema, and the spin–orbit shift", "the comparison with measurements above has no II–VI crystal; in a separate one, electron barriers on ZnS, ZnTe and CdTe were nearly 0.4 eV too low"], "caution": "Some of these results are doubtful; see the notes after them.", "electron_barrier_eV": 0.04, "hole_barrier_eV": 1.21, "hse06_band_gap_eV": 1.24, "interface_energy_J_per_m2": -0.02, "interface_energy_with_no_reservoir_J_per_m2": 0.48, "values_are": "means over the cells", "cells_without_a_result": 0, "barrier_standard_error_eV": 0.14, "barrier_standard_error_is": "from the 0.14 eV by which such a contact's cells usually scatter", "chemical_potentials_against_the_elements_eV": {"Cd": -0.57, "Te": -0.57, "Y": -0.98, "Rh": -0.2}, "cells": [{"contact_face": "(10-11)", "contact_strains_percent": [-0.2, -5.2], "area_angstrom2": 91.3, "formula": "Cd35Rh64Te36Y18", "electron_barrier_eV": 0.04, "hole_barrier_eV": 1.21, "interface_energy_J_per_m2": -0.02, "rough_electron_barriers_at_the_semiconductors_upper_and_lower_faces_from_the_field_in_its_middle_eV": [-0.06, 0.13], "k_mesh": [4, 2, 1], "largest_force_eV_per_angstrom": 0.092, "relaxation_settled": true, "thickest_mixed_layer_angstrom": 2.2, "contact_atoms": 82, "contact_atoms_over_3.6_angstrom_from_the_semiconductors": 48, "structure_from_the_learned_potential": {"lattice_angstrom": [[0.0, 6.561, 0.0], [-13.917, 0.0, 0.0], [0.469, 0.62, 41.899]], "species": ["Y", "Y", "Rh", "Rh", "Y", "Rh", "Rh", "Rh", "Rh", "Rh", "Rh", "Rh", "Rh", "Rh", "Rh", "Rh", "Rh", "Rh", "Y", "Y", "Y", "Rh", "Rh", "Rh", "Rh", "Rh", "Rh", "Te", "Cd", "Cd", "Cd", "Te", "Te", "Te", "Y", "Y", "Te", "Te", "Cd", "Cd", "Te", "Cd", "Te", "Te", "Cd", "Cd", "Te", "Te", "Te", "Cd", "Cd", "Cd", "Te", "Te", "Te", "Cd", "Cd", "Cd", "Te", "Te", "Te", "Cd", "Cd", "Cd", "Te", "Te", "Te", "Cd", "Cd", "Cd", "Te", "Te", "Te", "Cd", "Cd", "Cd", "Te", "Te", "Te", "Cd", "Cd", "Cd", "Te", "Te", "Te", "Cd", "Cd", "Cd", "Cd", "Cd", "Cd", "Te", "Te", "Te", "Te", "Te", "Y", "Cd", "Cd", "Te", "Cd", "Rh", "Rh", "Rh", "Rh", "Y", "Y", "Y", "Rh", "Rh", "Rh", "Rh", "Rh", "Rh", "Rh", "Rh", "Rh", "Rh", "Rh", "Rh", "Rh", "Rh", "Rh", "Y", "Y", "Y", "Rh", "Rh", "Rh", "Rh", "Rh", "Rh", "Rh", "Rh", "Rh", "Rh", "Rh", "Rh", "Y", "Y", "Y", "Rh", "Rh", "Rh", "Rh", "Rh", "Rh", "Rh", "Rh", "Rh", "Rh", "Rh", "Rh"], "cartesian_positions_angstrom": [[-8.538, 1.29, -19.29], [-3.85, 4.003, -18.931], [-1.663, 2.003, -18.694], [-10.855, 4.009, -18.723], [-12.888, 6.176, -18.564], [-6.147, 6.072, -18.818], [-3.851, 0.646, -18.836], [-8.51, 5.079, -18.802], [-13.135, 2.852, -18.497], [-1.167, 4.416, -17.903], [-6.008, 1.845, -17.654], [-10.176, 6.037, -17.066], [-11.164, 1.775, -17.267], [-2.134, 6.602, -17.013], [-6.36, 4.268, -16.936], [-3.578, 2.256, -16.77], [-7.705, 6.662, -16.675], [-11.938, 4.234, -16.377], [-8.916, 3.343, -16.622], [-14.336, 2.09, -16.009], [-4.816, 6.385, -15.978], [-14.142, 5.405, -15.72], [-2.555, 4.348, -15.743], [-12.008, 6.769, -15.263], [-9.509, 1.142, -15.056], [-6.884, 2.103, -15.16], [-4.783, 3.551, -14.835], [-11.721, 2.649, -14.367], [-7.174, 4.826, -14.28], [-2.285, 6.446, -14.004], [-10.047, 5.093, -14.322], [-2.44, 2.736, -13.565], [-13.446, 5.966, -13.156], [-7.812, 0.89, -13.027], [-5.315, 2.549, -12.401], [-10.842, 0.846, -12.234], [-4.348, 5.526, -11.788], [-9.97, 4.648, -11.325], [-1.787, 4.177, -10.968], [-12.774, 4.096, -10.73], [-6.964, 1.846, -9.455], [-0.352, 6.276, -9.4], [-11.899, 1.523, -9.394], [-2.359, 1.78, -9.343], [-4.715, 0.126, -9.165], [-9.154, 0.031, -9.219], [0.003, 4.894, -6.905], [-9.275, 4.904, -6.978], [-4.623, 4.936, -6.98], [-11.602, 3.249, -6.971], [-6.914, 3.25, -6.979], [-2.302, 3.257, -6.925], [-11.598, 1.64, -4.639], [-6.959, 1.64, -4.639], [-2.32, 1.64, -4.639], [-9.278, 0.0, -4.639], [-4.639, 0.0, -4.639], [0.0, 0.0, -4.639], [-9.278, 4.92, -2.32], [-4.639, 4.92, -2.32], [0.0, 4.92, -2.32], [-6.959, 3.28, -2.32], [-2.32, 3.28, -2.32], [-11.598, 3.28, -2.32], [-6.959, 1.64, 0.0], [-2.32, 1.64, 0.0], [-11.598, 1.64, 0.0], [-4.639, 0.0, 0.0], [0.0, 0.0, 0.0], [-9.278, 0.0, 0.0], [-4.639, 4.92, 2.32], [0.0, 4.92, 2.32], [-9.278, 4.92, 2.32], [-2.32, 3.28, 2.32], [-11.598, 3.28, 2.32], [-6.959, 3.28, 2.32], [-2.32, 1.64, 4.639], [-11.598, 1.64, 4.639], [-6.959, 1.64, 4.639], [0.0, 0.0, 4.639], [-9.278, 0.0, 4.639], [-4.639, 0.0, 4.639], [0.099, 4.939, 6.956], [-9.356, 4.918, 6.952], [-4.659, 4.779, 6.856], [-11.592, 3.144, 7.048], [-7.084, 3.256, 6.969], [-2.205, 3.352, 6.905], [-4.684, 0.283, 8.66], [-13.909, 0.141, 9.162], [-9.248, 0.084, 9.175], [-2.358, 1.697, 9.235], [-6.919, 1.719, 9.383], [-11.594, 1.771, 9.597], [-0.719, 4.836, 11.291], [-8.693, 4.699, 11.339], [-11.658, 4.146, 11.951], [-2.035, 1.656, 12.069], [-7.722, 0.894, 12.126], [-4.76, 4.249, 12.843], [-11.649, 1.017, 12.868], [-2.603, 5.642, 13.239], [-0.109, -0.018, 13.3], [-7.159, 3.257, 13.381], [-9.454, 2.213, 13.78], [-4.847, 1.271, 14.033], [-9.286, 5.658, 14.19], [-0.525, 3.832, 14.197], [-11.567, 3.302, 14.44], [-6.273, 5.356, 14.693], [-1.929, 1.095, 14.717], [-3.222, 3.454, 14.941], [-7.447, 1.176, 15.071], [-12.176, 5.772, 14.974], [-13.217, 1.48, 15.35], [-3.645, 5.831, 15.629], [-8.243, 3.466, 15.776], [-12.863, 3.893, 16.67], [-10.412, 4.695, 16.574], [-3.555, 1.653, 16.81], [-5.707, 0.268, 16.802], [-8.065, 5.876, 16.802], [-1.219, 2.658, 16.687], [-10.418, 1.67, 16.738], [-5.688, 3.824, 17.028], [-1.134, 6.14, 17.064], [-7.591, 1.696, 17.734], [-2.954, 3.893, 17.916], [-12.21, 6.13, 17.692], [-8.722, 3.917, 18.364], [-3.815, 6.166, 18.368], [-13.232, 1.833, 18.14], [-9.771, 6.164, 18.747], [-5.071, 1.71, 18.958], [-0.42, 3.995, 18.863], [-9.233, 1.877, 19.803], [-4.628, 4.14, 19.955], [-13.92, 6.425, 19.808], [-11.587, 4.149, 19.782], [-6.98, 6.164, 19.851], [-2.29, 1.995, 20.02], [-11.622, 0.935, 19.894], [-6.958, 3.061, 19.966], [-2.261, 5.173, 20.192], [-8.964, 4.18, 21.076], [-4.29, -0.055, 20.917], [-13.454, 2.027, 21.24], [-9.88, -0.052, 21.445], [-5.167, 2.18, 21.542], [-0.202, 4.451, 21.48], [-10.843, 2.376, 21.93], [-6.172, 4.33, 22.227], [-1.208, 0.216, 22.146]]}, "structure_relaxed_in_r2scan": {"lattice_angstrom": [[0.0, 6.561, 0.0], [-13.917, 0.0, 0.0], [0.529, 0.538, 42.055]], "species": ["Y", "Y", "Rh", "Rh", "Y", "Rh", "Rh", "Rh", "Rh", "Rh", "Rh", "Rh", "Rh", "Rh", "Rh", "Rh", "Rh", "Rh", "Y", "Y", "Y", "Rh", "Rh", "Rh", "Rh", "Rh", "Rh", "Te", "Cd", "Cd", "Cd", "Te", "Te", "Te", "Y", "Y", "Te", "Te", "Cd", "Cd", "Te", "Cd", "Te", "Te", "Cd", "Cd", "Te", "Te", "Te", "Cd", "Cd", "Cd", "Te", "Te", "Te", "Cd", "Cd", "Cd", "Te", "Te", "Te", "Cd", "Cd", "Cd", "Te", "Te", "Te", "Cd", "Cd", "Cd", "Te", "Te", "Te", "Cd", "Cd", "Cd", "Te", "Te", "Te", "Cd", "Cd", "Cd", "Te", "Te", "Te", "Cd", "Cd", "Cd", "Cd", "Cd", "Cd", "Te", "Te", "Te", "Te", "Te", "Y", "Cd", "Cd", "Te", "Cd", "Rh", "Rh", "Rh", "Rh", "Y", "Y", "Y", "Rh", "Rh", "Rh", "Rh", "Rh", "Rh", "Rh", "Rh", "Rh", "Rh", "Rh", "Rh", "Rh", "Rh", "Rh", "Y", "Y", "Y", "Rh", "Rh", "Rh", "Rh", "Rh", "Rh", "Rh", "Rh", "Rh", "Rh", "Rh", "Rh", "Y", "Y", "Y", "Rh", "Rh", "Rh", "Rh", "Rh", "Rh", "Rh", "Rh", "Rh", "Rh", "Rh", "Rh"], "cartesian_positions_angstrom": [[-8.519, 1.327, -19.344], [-3.871, 3.988, -19.013], [-1.585, 1.928, -18.664], [-10.803, 3.978, -18.784], [-12.822, 6.121, -18.61], [-6.13, 6.084, -18.886], [-3.828, 0.644, -18.909], [-8.57, 5.183, -18.789], [-13.109, 2.891, -18.561], [-1.159, 4.341, -17.908], [-5.963, 1.823, -17.622], [-10.161, 6.0, -16.961], [-11.186, 1.734, -17.321], [-2.148, 6.511, -17.088], [-6.439, 4.251, -17.087], [-3.47, 2.227, -16.84], [-7.732, 6.712, -16.719], [-11.921, 4.159, -16.41], [-8.965, 3.31, -16.6], [-14.316, 1.996, -16.023], [-4.804, 6.352, -16.055], [-14.145, 5.42, -15.763], [-2.494, 4.275, -15.719], [-12.022, 6.741, -15.252], [-9.549, 1.139, -15.02], [-6.961, 2.118, -15.143], [-4.832, 3.514, -15.039], [-11.753, 2.623, -14.346], [-7.154, 4.835, -14.384], [-2.314, 6.341, -13.988], [-10.076, 5.073, -14.279], [-2.461, 2.656, -13.574], [-13.47, 5.959, -13.14], [-7.802, 0.813, -13.033], [-5.339, 2.62, -12.578], [-10.86, 0.811, -12.224], [-4.307, 5.474, -11.687], [-9.93, 4.612, -11.273], [-1.759, 4.17, -11.007], [-12.757, 4.1, -10.836], [-6.975, 1.841, -9.453], [-0.285, 6.276, -9.417], [-11.848, 1.522, -9.358], [-2.316, 1.751, -9.332], [-4.718, 0.162, -9.156], [-9.165, 0.026, -9.221], [0.003, 4.901, -6.893], [-9.275, 4.905, -6.952], [-4.626, 4.935, -6.961], [-11.611, 3.261, -6.986], [-6.922, 3.245, -7.002], [-2.297, 3.256, -6.958], [-11.598, 1.64, -4.639], [-6.959, 1.64, -4.639], [-2.32, 1.64, -4.639], [-9.278, 0.0, -4.639], [-4.639, 0.0, -4.639], [0.0, 0.0, -4.639], [-9.278, 4.92, -2.32], [-4.639, 4.92, -2.32], [0.0, 4.92, -2.32], [-6.959, 3.28, -2.32], [-2.32, 3.28, -2.32], [-11.598, 3.28, -2.32], [-6.959, 1.64, 0.0], [-2.32, 1.64, 0.0], [-11.598, 1.64, 0.0], [-4.639, 0.0, 0.0], [0.0, 0.0, 0.0], [-9.278, 0.0, 0.0], [-4.639, 4.92, 2.32], [0.0, 4.92, 2.32], [-9.278, 4.92, 2.32], [-2.32, 3.28, 2.32], [-11.598, 3.28, 2.32], [-6.959, 3.28, 2.32], [-2.32, 1.64, 4.639], [-11.598, 1.64, 4.639], [-6.959, 1.64, 4.639], [0.0, 0.0, 4.639], [-9.278, 0.0, 4.639], [-4.639, 0.0, 4.639], [0.043, 4.967, 6.961], [-9.388, 4.941, 6.928], [-4.662, 4.814, 6.874], [-11.636, 3.188, 7.026], [-7.094, 3.317, 6.938], [-2.234, 3.326, 6.937], [-4.717, 0.319, 8.691], [-13.978, 0.167, 9.196], [-9.377, 0.125, 9.172], [-2.417, 1.752, 9.314], [-7.0, 1.736, 9.294], [-11.68, 1.836, 9.55], [-0.701, 4.854, 11.319], [-8.775, 4.817, 11.269], [-11.662, 4.164, 12.006], [-2.058, 1.627, 12.203], [-7.814, 0.987, 12.066], [-4.826, 4.351, 12.942], [-11.628, 0.99, 12.942], [-2.566, 5.605, 13.235], [-0.07, -0.066, 13.345], [-7.096, 3.148, 13.517], [-9.445, 2.197, 13.836], [-4.904, 1.163, 14.086], [-9.274, 5.63, 14.219], [-0.504, 3.787, 14.247], [-11.536, 3.299, 14.504], [-6.305, 5.281, 14.86], [-1.866, 0.962, 14.844], [-3.199, 3.309, 14.76], [-7.514, 1.13, 15.172], [-12.159, 5.757, 15.073], [-13.2, 1.448, 15.425], [-3.682, 5.736, 15.615], [-8.218, 3.476, 15.831], [-12.854, 3.862, 16.745], [-10.392, 4.641, 16.644], [-3.514, 1.568, 16.78], [-5.735, 0.312, 16.907], [-8.045, 5.824, 16.906], [-1.25, 2.708, 16.721], [-10.46, 1.624, 16.809], [-5.651, 3.728, 17.113], [-1.162, 6.077, 17.225], [-7.716, 1.67, 17.745], [-2.992, 3.642, 18.215], [-12.174, 6.058, 17.827], [-8.68, 3.897, 18.511], [-3.876, 5.996, 18.35], [-13.28, 1.746, 18.146], [-9.741, 6.146, 18.805], [-4.699, 1.744, 19.094], [-0.381, 3.933, 18.951], [-9.16, 1.846, 19.937], [-4.594, 4.163, 20.192], [-13.795, 6.329, 19.963], [-11.528, 4.112, 19.949], [-6.917, 6.193, 19.893], [-2.111, 1.955, 20.296], [-11.559, 0.981, 19.92], [-6.822, 2.888, 19.927], [-2.218, 5.251, 20.24], [-8.726, 4.15, 21.193], [-4.259, -0.022, 20.961], [-13.353, 1.892, 21.421], [-9.825, -0.14, 21.482], [-5.104, 2.199, 21.748], [-0.253, 4.269, 21.551], [-10.755, 2.276, 22.038], [-6.288, 4.307, 22.233], [-1.106, 0.053, 22.308]]}}], "notes_on_the_results": {"notes": ["at electron barriers under 0.12 eV the Fermi level is inside r²SCAN's own conduction band, whose electrons may hold the barrier up", "in its cell the two crystals have mixed, so the interface isn't abrupt: the barrier there is that of the mixed layer found, and not of the contact's own crystal and face, and the interface energy includes the heat of that reaction, as far as this thin cell and short search let it go", "the search could add or remove atoms at the chemical potentials given, as if from a reservoir, and the interface energy includes what that gained; had the two crystals been their only source, with pure elements left over, the same cells would give 0.48 J/m², or less if those elements reacted in turn", "the calculated gap is 0.2 to 0.4 eV narrower than the measured one"]}, "run_times": ["structure search with the learned potential PET-MAD (153 atoms): 704 s on 16 vCPUs (Intel Xeon).", "r²SCAN relaxation in our DFT code (153 atoms): 618 s on 16 vCPUs (AMD EPYC).", "r²SCAN single point in our DFT code (153 atoms): 486 s on 60 vCPUs (Intel Xeon)."]}